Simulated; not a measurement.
{"formula": "VAgGa", "space_group": "P4/nmm", "property": "plasma frequency and Fermi velocity", "method": {"name": "r²SCAN", "program": "The DFT code and BoltzTraP2 26.3.1", "known_error": "In our tests on 28 metals, its plasma frequencies missed the measured ones by 13% in the median and were mostly too high, most of all in the magnets Fe and FeSn, at 1.7 and 2.6 times the measured."}, "notes": ["BoltzTraP2 interpolated the bands from 306 irreducible k-points. The sums over the Fermi surface are at 300 K, without spin–orbit coupling. The plasma frequency is Drude's, unscreened. All electrons are taken to have one mean free path λ, which isn't calculated. Correlations that make electrons heavier are left out.", "These are the figures of the magnetic order that is given, and can change much with that order."], "caution": "The crystal's structure or ground state is in some doubt; see the notes after the results.", "values": {"plasma_frequency_eV": 3.53, "rms_fermi_velocity_1e5_m_per_s": 3.94, "resistivity_times_mean_free_path_1e-16_ohm_m2": 18.8, "lowest_plasma_frequency_eV": 0.55, "highest_plasma_frequency_eV": 4.31, "resistivity_times_mean_free_path_along_best_axis_1e-16_ohm_m2": 12.7, "resistivity_times_mean_free_path_along_worst_axis_1e-16_ohm_m2": 420}, "structure": {"origin_choice": 2, "cell": {"a": 3.141, "c": 9.314}, "sites": [["V", "2c", 0.25, 0.25, 0.0654], ["Ag", "2c", 0.25, 0.25, 0.3959], ["Ga", "2c", 0.25, 0.25, 0.7777]], "relaxed_in": "r²SCAN", "starting_structure": "a calculated one from the Alexandria database"}, "ground_state": {"method": "r²SCAN", "program": "dft", "energy_above_hull_meV_per_atom": 88, "magnetic_order": "antiferromagnetic"}, "notes_on_the_results": {"notes": ["The plasma frequency is 4.31 eV in the ab plane and 0.55 along c, with a root mean square of 3.53. On their own k-mesh, these sums have 0.47 states per eV and atom at the Fermi level.", "The resistivity times λ is 12.7 × 10⁻¹⁶ Ω m² in the ab plane and 420 along c, with a harmonic mean of 18.8.", "The remaining notes are on the crystal's structure and ground state.", "Only some starts reach its moments, and DFT often gives such a metal moments that the real one lacks, so this one's may not be real."]}, "run_times": {"this_property": ["r²SCAN single point with band energies, 5 runs (12 atoms, 484 k-points, spin-polarised): from 17 s (bands at 63 k-points) to 55 s (bands at 320 k-points) on 16 vCPUs (AMD EPYC), summing to 3.0 min.", "BoltzTraP2, band interpolation and Boltzmann transport, 3 runs (12 atoms, 16 bands): from 7 s (63 irreducible k-points) to 9 s (306 irreducible k-points) on 4 vCPUs (AMD EPYC), summing to 23 s.", "Together these used 50 vCPU-minutes."]}}